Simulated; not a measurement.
{"formula": "Ti2NiZn2", "space_group": "P4/nmm", "property": "electric field gradients and quadrupole couplings", "method": {"name": "r²SCAN", "program": "our DFT code", "known_error": "In our tests on 74 crystals, none a known magnet or with a U, 83 quadrupole couplings lay typically 10% from the measured ones, but small ones can be far off, and in four salts with nearly degenerate d orbitals Fe's Mössbauer splittings were mostly 1.6 to 3 times too large."}, "notes": ["The gradients are for atoms at rest. Vzz is the tensor's principal value of largest size. A coupling is the size of eQVzz/h, for the isotope's tabulated quadrupole moment Q (Stone, IAEA, INDC(NDS)-0833, 2021). A site's number counts its element's sites in the structure's order.", "The gradient at Ni is less sure than the known error says. In our repeats of gradients over 0.3 × 10²¹ V/m² that passed our other checks, our DFT code's and VASP's sizes differed by over a quarter at 17 of 48 sites of Ni and 12 of 44 of Ir, against 4% of all others.", "The gradients are those of the magnetic state, whose order, uneven filling of the orbitals or slight distortion can give a site a gradient or an asymmetry that the structure's symmetry forbids. Where it makes a site's atoms differ, the largest is given. An NQR line leaves out the hyperfine field of that order, which would split it.", "The remaining notes are on the crystal's structure and ground state.", "r²SCAN can give a metal moments that are too large, or that the real one lacks, and can choose the wrong order."], "caution": "Some of these results are doubtful; see the notes after them.", "values": {"sites": {"Ti1": {"Vzz_1e21_V_per_m2": 2.53, "asymmetry": 0.0, "isotope": "49Ti", "quadrupole_coupling_size_MHz": 15.1, "highest_NQR_line_MHz": 3.24}, "Ti2": {"Vzz_1e21_V_per_m2": 1.17, "asymmetry": 0.0, "isotope": "49Ti", "quadrupole_coupling_size_MHz": 6.99, "highest_NQR_line_MHz": 1.5}, "Ni": {"Vzz_1e21_V_per_m2": -1.5, "asymmetry": 0.0, "isotope": "61Ni", "quadrupole_coupling_size_MHz": 5.89, "highest_NQR_line_MHz": 2.95}, "Zn1": {"Vzz_1e21_V_per_m2": -2.16, "asymmetry": 0.0, "Vzz_axis": "along c", "isotope": "67Zn", "quadrupole_coupling_size_MHz": 6.37, "highest_NQR_line_MHz": 1.91}, "Zn2": {"Vzz_1e21_V_per_m2": -1.36, "asymmetry": 0.0, "Vzz_axis": "along c", "isotope": "67Zn", "quadrupole_coupling_size_MHz": 4.01, "highest_NQR_line_MHz": 1.2}}}, "structure": {"origin_choice": 2, "cell": {"a": 2.938, "c": 16.453}, "sites": [["Ti", "2c", 0.25, 0.25, 0.0553], ["Ti", "2c", 0.25, 0.25, 0.6617], ["Ni", "2c", 0.25, 0.25, 0.8558], ["Zn", "2c", 0.25, 0.25, 0.2295], ["Zn", "2c", 0.25, 0.25, 0.4516]], "relaxed_in": "r²SCAN", "starting_structure": "a calculated one, made by putting other elements into a structure from the Materials Project or the Crystallography Open Database and relaxing it with the learned potential PET-OMat"}, "ground_state": {"method": "r²SCAN", "program": "our DFT code", "energy_above_hull_meV_per_atom": 74, "magnetic_order": "antiferromagnetic", "kind_of_order_is_decided_in_this_method": false}, "notes_on_the_results": {"notes": ["At Ti1, Ti2 and Ni, a coarser mesh of k-points may change the gradient by up to a quarter, or by 0.04 × 10²¹ V/m² where it is small.", "The remaining notes are on the crystal's structure and ground state.", "The magnetic order is undecided, since the lowest states are too close to rank with confidence."]}, "run_times": {"this_property": ["Our DFT code, r²SCAN single point with electric field gradients, 2 runs (20 atoms, spin-polarised): 51 s (288 k-points) and 74 s (648 k-points) on 16 vCPUs (AMD EPYC)."]}}